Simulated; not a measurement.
{"formula": "Ce5Ta2O12", "space_group": "C2/m", "property": "Bader charges", "method": {"name": "r²SCAN+U (U = 1 eV on Ce), with Bader's analysis of the density", "program": "our DFT code", "known_error": "In our tests on over 100 crystals, our DFT code's and VASP's mean charges of an element differed by 0.01 e in the median, and by about 0.3 e at most, in perchlorates, where our DFT code's match a calculation with all the electrons."}, "notes": ["Sites are numbered by element in the order of the structure's list, and are given only where an element's atoms differ by 0.05 e or more.", "A Bader charge is not an oxidation state: in a salt it's usually smaller, and in an alloy it also counts how the atoms share the space.", "Our own script averages the atoms' charges, and gives any maximum of the density on a bond between two like atoms of a non-metal or metalloid to those atoms.", "The values leave out spin–orbit coupling.", "The remaining notes are on the crystal's structure and ground state.", "In our tests on UO₂, CeO₂ and CeF₃, the gap in r²SCAN+U was about 1 to 3 eV too narrow (against the measured gaps in Chen and Kaltsoyannis, J. Phys. Chem. C 126, 11426, 2022; Lukens et al., Chemical Science, 2023; and Itoh et al., Journal of Luminescence, 2009).", "r²SCAN+U can choose the wrong magnetic order, or give one to a crystal that really has none."], "structure": {"cell": {"a": 12.879, "b": 6.076, "c": 7.749, "beta": 107.39}, "sites": [["Ce", "2a", 0, 0, 0], ["Ce", "4i", 0.3074, 0, 0.1399], ["Ce", "4i", 0.3088, 0, 0.6708], ["Ta", "4h", 0, 0.2347, 0.5], ["O", "4i", -0.0007, 0, 0.3136], ["O", "4i", 0.4991, 0, 0.675], ["O", "8j", 0.1554, 0.2504, 0.0775], ["O", "8j", 0.1587, 0.2617, 0.5789]], "relaxed_in": "r²SCAN+U (U = 1 eV on Ce)", "starting_structure": "a calculated one from the Alexandria database"}, "values": {"mean_charges_e": {"Ce": 2.15, "Ta": 2.75, "O": -1.35}, "charges_of_unlike_sites_e": {"Ce1": 2.18, "Ce2": 2.12, "Ce3": 2.16, "O1": -1.33, "O2": -1.36, "O3": -1.38, "O4": -1.34}, "mean_basin_volumes_Å3": {"Ce": 18.3, "Ta": 9.7, "O": 14.9}}, "ground_state": {"method": "r²SCAN+U", "program": "our DFT code", "energy_above_hull_meV_per_atom": 44, "magnetic_order": "antiferromagnetic"}, "run_times": {"this_property": ["Our DFT code, r²SCAN+U single point with Bader charges (38 atoms, 90 k-points, spin-polarised): 6.6 min on 16 vCPUs (Intel Xeon)."]}}